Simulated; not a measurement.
{"material": "amorphous SiO₂/largely crystalline HfO₂ with an oxide layer of 75% Dy and 25% Cs", "family": "dipole layers between amorphous silica and largely crystalline hafnia", "design": {"dopant": "Dy", "codopant": "Cs", "share": 25}, "added_cations_1e14_per_cm2": {"Cs": 1.81, "Dy": 5.44}, "method": "Learned potentials made this structure. NEP89 quenched the two films, and PET-MAD relaxed them, and then, with every mass set to 25 u, melted the middle of the stack at 5000 K, held it at 3200 K for 4.5 ps, cooled it to 1400 K in 9 ps and then to 100 K, and relaxed it. r²SCAN in our DFT code at 500 eV (PAW, Γ point, dipole correction) then relaxed it for up to 12 steps, towards 0.12 eV/Å. Atoms tagged 0 stayed where the potentials put them, and those tagged 2 moved as one body. The undoped stacks' and crystalline oxides' values were calculated beforehand in our DFT code, with the same PAW files. A threshold shift is the vacuum step of a blank, which is the same stack with a layer of HfO₂, less this stack's. The learned potential is poor for open 4f shells, so it melted Y in place of Dy, and only the DFT relaxation tells the two apart. There Dy is trivalent, with its 4f electrons held in the core, so their levels are left out of the gap.", "check_against_measurements": "This method missed its check: for six elements, differences between mean shifts were 0.32 V off, where 0.25 was allowed and predicting no change gives 0.44. That supports a large change's direction, and not its size. The other quantities are unchecked. No measured shift was compared for Cs. Measured with Dy alone, in other stacks: about −0.25 V from a 1 nm cap, of which an unknown share reached the interface (Van Elshocht et al., Journal of Vacuum Science and Technology B 27, 209, 2009).", "limits": "There is no silicon channel, gate metal or fixed charge, and the layer was put at the interface by hand. The potentials have no explicit long-range electrostatics. PET-MAD's energies favour large dipoles more than r²SCAN's do, so it probably exaggerates differences between layers. The slab's free faces can set its gap. The melt's height is fixed by an assumed volume for each oxide, which the added thickness mostly repeats.", "note": "This is one small glass. Its step scatters from glass to glass by 0.6 to 1.2 V, depending on the layer, so only the mean of many is a prediction. A state's shares are as our DFT code divides it among the atoms, and another division would give other shares.", "caution": "Some of these results are doubtful; see the notes after them.", "zero_of_the_shifts": "The blank only adds HfO₂ to HfO₂, which should shift nothing, yet its vacuum step lies 0.26 ± 0.05 V from that of the stack with no layer, for an unknown cause. So the zero of these shifts is unsure by about that much, and those from the blank were mostly more negative than the measured ones.", "threshold_shift_of_all_cells_V": {"mean": -0.76, "standard_error": 0.079, "cells": 125, "mean_from_the_stack_with_no_layer": -0.489}, "r2SCAN": {"vacuum_step_hafnia_less_silica_eV": -0.127, "slab_gap_eV": 3.834, "highest_filled_state_shares": {"O": 0.95, "Si": 0.0, "Hf": 0.04, "Cs": 0.0, "Dy": 0.01}, "lowest_empty_state_shares": {"O": 0.68, "Si": 0.29, "Hf": 0.0, "Cs": 0.01, "Dy": 0.02}, "threshold_shift_V": -0.849, "largest_force_left_eV_per_angstrom": 0.073, "dopants": {"Cs": {"effective_coordination_number": 6.9, "oxygen_bond_angstrom": 3.196, "share_of_its_oxygens_on_Si": 0.67, "share_of_its_oxygens_on_Hf": 0.47}, "Dy": {"effective_coordination_number": 4.81, "oxygen_bond_angstrom": 2.219, "share_of_its_oxygens_on_Si": 0.32, "share_of_its_oxygens_on_Hf": 0.64}}, "Si_O_Si_bridges": 45, "oxygens_on_one_Si": 7, "O_O_bonds": 0}, "structure_from_the_learned_potentials": {"cell_angstrom": [10.5, 10.5, 30.0], "elements": "O O O O O O Si O Si Si Si O O O O O Si Si Si O O O O O O Si Si Si O O O Si O O O O Si O O O O Si O O O O Si Si O O Si Si O O Si O O O O O Si Si Si Si O O O Si O O O Si O O Hf O O Hf O Hf O O O Hf O Hf O O O O Hf O Hf Hf Hf Hf O O O O O O Hf O O O Hf O Hf O O O O Hf O O Hf Hf O O O Hf O O Hf O Hf O O O Hf Hf O O O Hf Hf O O O O Hf O O O O O Cs Dy Dy O Dy Cs O O Dy O O Dy O O Dy", "tags": "101110011011010001010010011000100001011110010000100011110011111001010101211122122221221112212111211211222111121122221212211221122111221221112221111111111111111111", "positions_angstrom": [[8.068, 2.616, 10.023], [5.072, 6.774, 6.664], [6.053, 5.749, 9.963], [7.822, 4.306, 11.853], [10.224, 5.862, 12.856], [7.881, 7.636, 6.326], [1.552, 8.604, 6.669], [6.737, 8.273, 11.103], [4.383, 5.774, 9.857], [4.148, 9.952, 6.501], [7.726, 9.567, 11.236], [4.416, 7.45, 10.014], [2.979, 3.093, 6.571], [3.286, 2.988, 12.429], [3.766, 5.393, 8.393], [9.77, 1.144, 8.758], [4.413, 2.364, 6.802], [6.331, 0.846, 13.47], [8.202, 1.289, 9.162], [3.725, 4.983, 11.044], [1.189, 4.68, 8.153], [5.832, 3.13, 6.494], [1.102, 8.028, 12.092], [2.469, 7.542, 7.533], [9.342, 5.638, 5.605], [0.92, 6.391, 11.935], [4.358, 1.936, 11.696], [9.357, 4.074, 6.052], [6.7, 7.83, 8.518], [0.802, 9.751, 7.532], [1.047, 6.302, 10.286], [0.252, 5.694, 9.014], [4.373, 0.968, 5.954], [9.897, 6.681, 8.013], [2.63, 5.498, 6.07], [2.142, 5.549, 12.688], [3.447, 0.871, 8.955], [0.494, 10.452, 12.843], [0.729, 10.03, 10.256], [5.619, 2.762, 11.157], [10.198, 3.054, 11.471], [7.42, 2.819, 6.774], [1.883, 1.278, 8.772], [5.379, 4.675, 12.888], [0.444, 3.66, 5.964], [4.423, 2.023, 8.391], [1.805, 4.212, 6.696], [0.62, 0.262, 8.772], [7.28, 0.003, 12.444], [3.784, 10.035, 8.094], [9.432, 7.019, 6.473], [6.34, 7.835, 6.94], [4.804, 0.872, 12.822], [9.518, 4.906, 9.78], [6.068, 7.396, 9.924], [3.313, 7.305, 15.986], [8.34, 2.939, 5.366], [7.462, 1.465, 7.707], [6.239, 0.016, 14.803], [3.574, 0.999, 10.605], [3.671, 4.701, 12.735], [8.956, 3.772, 10.771], [3.345, 5.672, 15.943], [3.541, 6.37, 7.119], [8.438, 3.956, 7.45], [7.669, 10.441, 9.87], [2.795, 9.296, 5.796], [6.456, 3.593, 12.331], [5.598, 9.187, 6.376], [9.19, 8.956, 11.517], [0.24, 7.899, 5.93], [0.253, 9.351, 11.693], [7.818, 3.072, 22.616], [0.504, 7.469, 17.174], [9.357, 8.526, 17.933], [7.034, 3.846, 18.768], [7.817, 10.073, 22.616], [3.979, 1.318, 23.113], [8.664, 1.609, 16.077], [1.313, 6.567, 24.208], [7.861, 1.32, 24.573], [10.345, 6.569, 22.814], [10.344, 3.069, 22.816], [8.027, 3.021, 20.381], [2.608, 4.818, 24.584], [1.314, 3.067, 24.209], [3.808, 1.275, 21.022], [8.667, 8.443, 20.85], [9.113, 1.325, 20.947], [7.861, 4.82, 24.571], [6.568, 3.067, 24.203], [3.046, 7.12, 18.666], [9.231, 4.818, 23.1], [2.67, 3.151, 20.45], [5.449, 3.553, 17.627], [7.721, 10.271, 20.521], [0.167, 1.318, 24.629], [0.686, 1.707, 17.209], [8.842, 4.787, 20.998], [5.421, 1.317, 24.634], [1.211, 8.033, 20.694], [5.766, 1.461, 17.603], [1.314, 10.067, 24.209], [0.167, 4.819, 24.63], [2.567, 6.571, 22.627], [3.721, 4.822, 21.042], [8.449, 3.31, 16.949], [6.58, 1.578, 20.366], [4.861, 0.887, 19.346], [10.344, 10.067, 22.817], [3.46, 9.88, 18.742], [8.709, 10.436, 18.734], [5.092, 10.068, 22.821], [6.568, 6.567, 24.202], [2.608, 1.321, 24.585], [5.42, 8.317, 24.634], [8.052, 6.556, 20.416], [9.231, 1.318, 23.101], [5.987, 9.709, 19.738], [2.566, 3.072, 22.626], [7.818, 6.572, 22.616], [2.537, 6.538, 20.499], [1.436, 1.367, 20.215], [2.609, 8.32, 24.582], [3.98, 8.317, 23.111], [3.766, 8.295, 20.968], [2.144, 8.593, 17.26], [5.421, 4.818, 24.634], [7.86, 8.319, 24.57], [9.393, 2.953, 18.826], [2.22, 9.71, 20.457], [10.491, 1.134, 18.871], [0.166, 8.316, 24.631], [5.092, 3.068, 22.821], [6.733, 3.763, 16.14], [6.568, 10.066, 24.203], [9.232, 8.318, 23.1], [9.137, 6.578, 18.725], [6.229, 6.506, 19.919], [7.226, 8.424, 17.619], [5.092, 6.567, 22.819], [3.979, 4.817, 23.112], [2.566, 10.074, 22.626], [3.938, 2.814, 18.93], [0.74, 9.643, 18.679], [9.308, 9.464, 16.196], [1.866, 5.095, 16.329], [7.645, 6.589, 14.546], [0.217, 0.624, 15.416], [0.71, 4.58, 14.505], [1.916, 9.821, 15.808], [5.215, 7.902, 18.792], [3.628, 8.772, 13.566], [3.532, 4.942, 14.44], [6.798, 2.415, 13.426], [7.287, 10.484, 16.658], [9.688, 4.629, 16.175], [4.468, 5.154, 16.977], [0.4, 5.402, 17.96], [0.839, 2.491, 14.145], [1.489, 4.753, 19.799], [1.204, 1.896, 12.182]]}, "structure_after_r2SCAN": {"cell_angstrom": [10.5, 10.5, 30.0], "elements": "O O O O O O Si O Si Si Si O O O O O Si Si Si O O O O O O Si Si Si O O O Si O O O O Si O O O O Si O O O O Si Si O O Si Si O O Si O O O O O Si Si Si Si O O O Si O O O Si O O Hf O O Hf O Hf O O O Hf O Hf O O O O Hf O Hf Hf Hf Hf O O O O O O Hf O O O Hf O Hf O O O O Hf O O Hf Hf O O O Hf O O Hf O Hf O O O Hf Hf O O O Hf Hf O O O O Hf O O O O O Cs Dy Dy O Dy Cs O O Dy O O Dy O O Dy", "tags": "101110011011010001010010011000100001011110010000100011110011111001010101211122122221221112212111211211222111121122221212211221122111221221112221111111111111111111", "positions_angstrom": [[8.105, 2.621, 10.008], [5.072, 6.774, 6.664], [6.122, 5.699, 9.894], [7.933, 4.247, 11.874], [10.472, 5.698, 12.792], [7.881, 7.636, 6.326], [1.552, 8.604, 6.669], [6.786, 8.24, 11.084], [4.449, 5.688, 9.837], [4.148, 9.952, 6.501], [7.813, 9.508, 11.173], [4.455, 7.357, 10.074], [2.979, 3.093, 6.571], [3.398, 2.88, 12.385], [3.766, 5.393, 8.393], [9.77, 1.144, 8.758], [4.413, 2.364, 6.802], [6.468, 0.746, 13.404], [8.202, 1.289, 9.162], [3.838, 4.747, 10.925], [1.189, 4.68, 8.153], [5.832, 3.13, 6.494], [1.19, 7.996, 12.044], [2.469, 7.542, 7.533], [9.342, 5.638, 5.605], [1.103, 6.357, 11.888], [4.473, 1.851, 11.658], [9.357, 4.074, 6.052], [6.7, 7.83, 8.518], [0.802, 9.751, 7.532], [1.125, 6.284, 10.232], [0.252, 5.694, 9.014], [4.373, 0.968, 5.954], [9.897, 6.681, 8.013], [2.63, 5.498, 6.07], [2.45, 5.682, 12.568], [3.447, 0.871, 8.955], [0.524, 10.399, 12.759], [0.794, 9.995, 10.213], [5.727, 2.688, 11.117], [10.319, 2.991, 11.339], [7.42, 2.819, 6.774], [1.883, 1.278, 8.772], [5.488, 4.635, 12.813], [0.444, 3.66, 5.964], [4.423, 2.023, 8.391], [1.805, 4.212, 6.696], [0.62, 0.262, 8.772], [7.493, -0.031, 12.395], [3.784, 10.035, 8.094], [9.432, 7.019, 6.473], [6.34, 7.835, 6.94], [4.965, 0.737, 12.704], [9.529, 4.921, 9.783], [6.106, 7.346, 9.927], [3.545, 7.1, 15.713], [8.34, 2.939, 5.366], [7.462, 1.465, 7.707], [6.364, -0.125, 14.703], [3.62, 0.945, 10.584], [3.795, 4.592, 12.642], [9.041, 3.741, 10.762], [3.56, 5.481, 15.812], [3.541, 6.37, 7.119], [8.438, 3.956, 7.45], [7.684, 10.415, 9.829], [2.795, 9.296, 5.796], [6.557, 3.517, 12.303], [5.598, 9.187, 6.376], [9.271, 8.851, 11.367], [0.24, 7.899, 5.93], [0.313, 9.283, 11.631], [8.153, 2.865, 22.308], [0.789, 7.251, 16.986], [9.651, 8.312, 17.679], [7.334, 3.663, 18.521], [8.152, 9.866, 22.309], [4.314, 1.112, 22.806], [8.926, 1.394, 15.806], [1.649, 6.361, 23.901], [8.197, 1.114, 24.266], [10.681, 6.363, 22.507], [10.68, 2.862, 22.509], [8.332, 2.822, 20.111], [2.944, 4.611, 24.277], [1.649, 2.861, 23.901], [4.133, 1.055, 20.709], [8.959, 8.239, 20.51], [9.427, 1.115, 20.637], [8.196, 4.613, 24.264], [6.904, 2.86, 23.896], [3.376, 6.938, 18.372], [9.566, 4.612, 22.793], [2.993, 2.957, 20.161], [5.764, 3.392, 17.371], [8.016, 10.075, 20.226], [0.503, 1.111, 24.322], [0.989, 1.512, 16.975], [9.16, 4.592, 20.684], [5.757, 1.11, 24.327], [1.565, 7.83, 20.401], [6.136, 1.331, 17.332], [1.65, 9.86, 23.902], [0.502, 4.612, 24.323], [2.903, 6.364, 22.32], [4.073, 4.611, 20.731], [8.727, 3.084, 16.7], [6.884, 1.369, 20.091], [5.175, 0.708, 19.03], [10.679, 9.861, 22.51], [3.769, 9.694, 18.436], [9.007, 10.236, 18.446], [5.427, 9.861, 22.514], [6.903, 6.36, 23.895], [2.944, 1.114, 24.278], [5.756, 8.11, 24.326], [8.309, 6.353, 20.141], [9.567, 1.112, 22.794], [6.329, 9.532, 19.331], [2.902, 2.866, 22.318], [8.154, 6.365, 22.308], [2.894, 6.334, 20.201], [1.751, 1.186, 19.954], [2.944, 8.113, 24.275], [4.316, 8.111, 22.804], [4.116, 8.107, 20.656], [2.42, 8.405, 17.023], [5.756, 4.611, 24.326], [8.196, 8.113, 24.263], [9.701, 2.764, 18.556], [2.566, 9.517, 20.18], [10.801, 0.928, 18.632], [0.502, 8.11, 24.323], [5.428, 2.861, 22.514], [7.046, 3.654, 15.891], [6.904, 9.86, 23.896], [9.567, 8.111, 22.793], [9.355, 6.376, 18.44], [6.49, 6.314, 19.637], [7.523, 8.172, 17.294], [5.428, 6.36, 22.512], [4.314, 4.611, 22.805], [2.902, 9.867, 22.319], [4.24, 2.616, 18.619], [1.046, 9.456, 18.428], [9.596, 9.258, 15.946], [2.123, 4.903, 16.295], [7.87, 6.397, 14.565], [0.474, 0.427, 15.195], [1.014, 4.436, 14.415], [2.176, 9.605, 15.55], [5.526, 7.707, 18.465], [3.883, 8.581, 13.344], [3.555, 4.648, 14.333], [6.883, 2.328, 13.381], [7.579, 10.266, 16.465], [9.97, 4.42, 15.984], [4.788, 5.016, 16.732], [0.593, 5.172, 17.824], [1.036, 2.366, 13.979], [1.808, 4.554, 19.565], [1.319, 1.79, 12.032]]}, "notes_on_the_results": {"known_limit": "Where our DFT code holds a lanthanide's 4f shell in the core, it uses pslibrary's PAW files with an added f projector. That projector was set by agreement with VASP, so a repeat in VASP isn't wholly independent. "}, "run_times": ["melt and quench of 2 cells with the learned potential PET-MAD, 64 runs (162 atoms): 1,912 to 5,877 s each on 4 vCPUs (AMD EPYC, Intel Xeon).", "r²SCAN relaxation in our DFT code, 126 runs (162 atoms): 134 to 1,678 s each on 16 vCPUs (AMD EPYC, Intel Xeon).", "HSE06 single point in our DFT code, 4 runs (162 atoms): 499 to 772 s each on 16 vCPUs (AMD EPYC)."]}